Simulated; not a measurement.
{"formula": "Li2YBiS4", "space_group": "P2/m", "property": "band gap", "method": {"name": "HSE06, without phonons or spin–orbit coupling, but for the values that name the coupling", "program": "dft", "known_error": "In our tests on 56 compounds of Tl, Pb or Bi, HSE06 without spin–orbit coupling missed the measured gap by 0.5 eV on average, and was usually too wide."}, "notes": ["The change that spin–orbit coupling makes to the gap is from HSE06 made self-consistent with it.", "In our tests on 16 gaps under 4 eV, HSE06 with the coupling was 0.2 eV narrower than measured on average, and it can be 1 eV narrower in an ionic crystal.", "Coordinates of k are in the reciprocal axes of the conventional cell."], "structure": {"cell": {"a": 6.647, "b": 3.932, "c": 6.859, "beta": 110.25}, "sites": [["Li", "1a", 0, 0, 0], ["Li", "1f", 0, 0.5, 0.5], ["Y", "1e", 0.5, 0.5, 0], ["Bi", "1g", 0.5, 0, 0.5], ["S", "2m", 0.2487, 0, 0.7541], ["S", "2n", 0.2422, 0.5, 0.2394]], "relaxed_in": "r²SCAN", "starting_structure": "a calculated one from the Alexandria database"}, "values": {"band_gap_eV": 2.64, "gap_type": "indirect", "valence_top_at": "zone-boundary point k = (0, 0.5, 0)", "conduction_bottom_at": "Γ", "least_direct_gap_eV": 3.01, "least_direct_gap_at": "zone-boundary point k = (0, 0, 0.5)", "band_gap_with_spin_orbit_eV": 2.0, "least_direct_gap_with_spin_orbit_eV": 2.46}, "ground_state": {"method": "r²SCAN", "program": "dft", "energy_above_hull_meV_per_atom": 3, "band_gap_eV": 2.36, "band_gap_with_spin_orbit_eV": 1.71, "magnetic_order": "none"}, "run_times": {"this_property": ["HSE06 single point with band energies, 2 runs (8 atoms): 9 s (54 k-points, bands at 6 k-points) and 12 s (30 k-points, bands at 2 k-points) on 16 vCPUs (AMD EPYC).", "HSE06+SOC single point with band energies (8 atoms, 30 k-points, bands at 2 k-points): 30 s on 16 vCPUs (AMD EPYC).", "Together these used 14 vCPU-minutes."]}}